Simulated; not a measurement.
{"formula": "Sr3InRhO6", "space_group": "R-3c", "property": "point defect", "of": {"defect": "F on O's site"}, "method": {"name": "r²SCAN supercell at one k-point, searched from several starting structures in PBEsol, corrected for its size, and set against HSE06's band edges", "program": "VASP 6.6.1, with our DFT code for the band edges and the permittivity, and pydefect 0.10.1 for the correction"}, "notes": ["Charges from +1 to −3 were calculated, in a supercell of 66 atoms whose images lie 9.6 Å apart. There, at one mean-value k-point, away from Γ, VASP relaxed 20 defect structures with PBEsol, and then, with r²SCAN, the best at each charge that the defect held. A relaxation stops, often at its first step in the second functional, once it is predicted to gain under 4 meV more in the first or 8 meV in the second, and that gain is counted. One that runs out of steps may have up to 50 meV left. The size correction (after Kumagai and Oba) uses a static permittivity of 12.1 to 13.8 by axis.", "A charge more negative than −1 would be unusual for this defect, and isn't counted. Its last electrons may be trapped on the host's atoms beside it. Whether a charge more negative than −1 is stable isn't known, since that turns on an energy that this method can't give.", "The remaining notes are on the crystal's structure and ground state.", "The gap of an oxide of Zn, Cd, In or tetravalent Sn in r²SCAN is often half the real one."], "caution": "Some of these results are doubtful; see the notes after them.", "structure": {"cell": {"a": 9.631, "c": 11.425}, "sites": [["Sr", "18e", 0.3694, 0, 0.25], ["In", "6a", 0, 0, 0.25], ["Rh", "6b", 0, 0, 0], ["O", "36f", 0.0206, 0.1748, 0.385]], "relaxed_in": "r²SCAN", "starting_structure": "a calculated one from the Materials Project"}, "values": {"host_band_gap_eV": 3.32, "stable_charges": [1, 0, -1], "further_charges_may_be_stable": true, "transition_levels": [{"charges": "+1/0", "above_valence_band_eV": 2.3, "below_conduction_band_eV": 1.02}, {"charges": "0/-1", "above_valence_band_eV": 2.73, "below_conduction_band_eV": 0.59}], "formation_energy_with_fermi_level_at_valence_band_top_eV": {"+1": -0.15, "0": 2.14, "-1": 4.87}, "formation_energy_with_fermi_level_in_mid_gap_eV": 1.5, "growth_for_these_energies": {"favours_the_defect": "most", "chemical_potentials_from_elements_at_0_K_eV": {"F": -4.53, "O": -2.29}, "in_equilibrium_with": ["elemental Rh", "solid SrIn₂O₄ from the Materials Project", "solid SrF₂ from the Materials Project", "solid SrO from the Materials Project"]}, "unpaired_electrons": {"+1": 0, "0": 1, "-1": 0}, "capture_of_a_carrier": {"charge_before": 0, "captures": "hole", "zero_phonon_line_eV": 2.3, "relaxation_energy_eV": 1.28, "mean_phonon_energy_meV": 46, "huang_rhys_factor": 27.7, "classical_barrier_to_nonradiative_capture_eV": 0.2, "emission_peak_if_radiative_eV": 1.02, "emission_width_at_300_K_eV": 0.68}}, "ground_state": {"method": "r²SCAN", "program": "our DFT code", "energy_above_hull_meV_per_atom": 0, "magnetic_order": "none"}, "notes_on_the_results": {"notes": ["Aligned by the mean electrostatic potential, HSE06's valence-band top lies 0.97 eV below r²SCAN's, and its conduction-band bottom 0.19 eV above r²SCAN's, whose gap is 2.16 eV with the supercell's settings. Unless it is said below, a deep level stays put while those edges move, so its depth changes by that edge's shift.", "At a charge of +1, it has 1 Rh at 2.14 Å, 1 In at 2.46 Å and 4 Sr at 2.55 to 2.78 Å, where O had 1 Rh at 2.06 Å, 1 In at 2.22 Å and 4 Sr at 2.51 to 2.69 Å. At a charge of 0, with one unpaired electron and 78% of the atoms' spin on one Rh, it has 4 Sr at 2.36 to 2.84 Å, 1 Rh at 2.41 Å and 1 In at 2.43 Å, where O had 1 Rh at 2.06 Å, 1 In at 2.22 Å and 4 Sr at 2.51 to 2.69 Å, and lies 0.4 Å off the site. At a charge of −1, it has 3 Sr at 2.27 to 2.45 Å, 3 O at 2.46 to 2.74 Å and 1 In at 2.53 Å, where O had 1 Rh at 2.06 Å, 1 In at 2.22 Å and 4 Sr at 2.51 to 2.69 Å (of which 1 Sr is now 3.69 Å away, 1 In is now 3.44 Å away and 1 Rh is now 3.17 Å away), and lies 1.5 Å off the site. At a charge of −2, with one unpaired electron and 59% of the atoms' spin on one Rh, it has 3 Sr at 2.26 to 2.48 Å, 1 In at 2.37 Å and 3 O at 2.45 to 2.69 Å, where O had 1 Rh at 2.06 Å, 1 In at 2.22 Å and 4 Sr at 2.51 to 2.69 Å (of which 1 Sr is now 3.77 Å away, 1 In is now 3.49 Å away and 1 Rh is now 3.30 Å away), and lies 1.7 Å off the site.", "At a charge of 0 the defect can capture a hole from the valence-band top, which frees 2.30 eV. The atoms then move, by 2.8 amu^½ Å in mass-weighted distance, and give 1.28 eV to phonons, so the emission peaks at 1.02 eV. Of that relaxation, 0.25 eV is the correction for the cell's size, mostly for the ions' polarisation beyond it. The motion and its forces are only those within the cell. By the forces that set off that motion, the phonons' mean energy is 46 meV, and so the Huang–Rhys factor is 28. That makes the band 0.57 eV wide at half its height in the cold, and 0.68 eV at 300 K. The two states' parabolas cross 0.20 eV up, which is the classical barrier to capture without light. Any error in HSE06's gap passes into these energies. Stiff modes rule the phonons' mean energy, so the Huang–Rhys factor is a lower bound. The hole is taken from its band's edge, though by this method it first traps itself in this crystal, by 0.43 eV, which would lower the zero-phonon line by as much. In our tests in GaN, this method's emission peaks were 0.15 to 0.9 eV too low.", "These numbers aren't settled, and are only for information. With the Fermi level at the valence-band top, the formation energy came out at 7.98 eV at a charge of −2 and 11.66 eV at −3. Counted from the valence-band top, the runs put the level (−1/−2) at 3.11 eV.", "F₂ and O₂ are taken as no richer than at 1000 K and 1 bar, and all else is at 0 K. With the Fermi level less than 0.15 eV above the valence-band top its energy is below zero, so it would form until it had pushed the Fermi level back.", "By this method, the last electron at a charge of −1 is bound hardly more deeply, if at all, than one that traps itself in the perfect crystal, which gains 0.55 eV with its self-interaction avoided. So it may belong or pass to the host, and that charge may not be stable. Only the nearest neighbours are listed, so longer bonds may be left out. In such a compound of Rh, HSE06's gap may be too wide as well as too narrow, and the levels' depths err with it. The edges' error also passes into the formation energies of charged states, and of those with a shallow or localised carrier."], "on_the_method": {"known_error": "Twenty donors' levels were 0.15 eV from measured ones on average, but the seven deeper than 0.1 eV were 0.4 off and the worst 1.4; formation energies were 0.5 eV off for Schottky and Frenkel pairs, nearly all in halides, and a like calculation of neutral oxygen vacancies was 0.8 eV off."}}, "run_times": {"this_property": ["Our DFT code, r²SCAN single point (22 atoms, 32 k-points): 10 s on 4 vCPUs (AMD EPYC).", "Our DFT code, HSE06 single point (22 atoms, 32 k-points): 38 s on 16 vCPUs (AMD EPYC).", "Our DFT code, r²SCAN single point with band energies (22 atoms, 54 k-points, bands at 4 k-points): 15 s on 4 vCPUs (AMD EPYC).", "Our DFT code, r²SCAN DFPT Γ-point phonons, permittivity and Born charges with their ground state (22 atoms, 54 k-points, further k-points of its own for the field's response): 60 s on 16 vCPUs (AMD EPYC).", "pydefect, finite-size charge corrections, 23 runs: 2 to 3 s each on 4 vCPUs (AMD EPYC), summing to 49 s.", "Its runs, timed or not, include those on the perfect crystal, and any on an element, but not those behind its hull of competing phases."]}}